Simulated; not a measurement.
{"formula": "InGaAs2", "space_group": "I-42d", "property": "point defect", "of": {"defect": "Si on Ga's site"}, "method": {"name": "DD-RSH-CAM supercell at one k-point, with the atoms held where r²SCAN+rVV10 left them after a search in PBEsol, and corrected for its size", "program": "VASP 6.6.1, with our DFT code for the band gap and the permittivities, and pydefect 0.10.1 for the correction", "known_error": "Seventeen donors' levels were 0.19 eV from measured ones on average, but the six deeper than 0.1 eV were 0.4 off and the worst 1.7."}, "notes": ["Those differ slightly, which adds to the error of any difference between the runs, and can by itself fail a check.", "Charges from +1 to −1 were calculated, in a supercell of 48 atoms whose images lie 11.0 Å apart. There, at one mean-value k-point, away from Γ, VASP relaxed nine defect structures with PBEsol, and then, with r²SCAN+rVV10, the best at each charge that the defect held. A relaxation stops, often at its first step in the second functional, once it is predicted to gain under 4 meV more in the first or 8 meV in the second, and that gain is counted. One that runs out of steps may have up to 50 meV left. The size correction (after Kumagai and Oba) uses a static permittivity of 13.8 to 13.9 by axis, from our DFT code's perturbation theory with r²SCAN. That functional gives this crystal a direct gap of only 0.53 eV, so the permittivity is a rough one, from a coarse k-mesh that avoids the points of high symmetry.", "A DX centre isn't ruled out, since the search has missed that deep state of charge −1 in other such donors. Only the nearest neighbours are listed, so longer bonds may be left out.", "A shallow level's depth isn't the hybrid's own, since the model takes its mass and permittivity from the study in r²SCAN."], "caution": "The crystal's structure or ground state is in some doubt; see the notes after the results.", "structure": {"cell": {"a": 5.875, "c": 11.654}, "sites": [["In", "4a", 0, 0, 0], ["Ga", "4b", 0, 0, 0.5], ["As", "8d", 0.2757, 0.25, 0.125]], "relaxed_in": "r²SCAN+rVV10", "starting_structure": "a calculated one from the Alexandria database"}, "values": {"host_band_gap_eV": 0.99, "stable_charges": [1, 0], "further_charges_may_be_stable": true, "transition_levels": [{"charges": "+1/0", "above_valence_band_eV": 0.99, "below_conduction_band_eV": 0.0, "kind": "shallow donor"}]}, "ground_state": {"method": "r²SCAN+rVV10", "program": "our DFT code", "energy_above_hull_meV_per_atom": 8, "magnetic_order": "none"}, "notes_on_the_results": {"notes": ["VASP then ran DD-RSH-CAM on two of the defect's structures and on the perfect cell, with the atoms held. Those are the states that were stable in r²SCAN or might become so, and the hybrid hasn't tested any other charge. The valence-band top is the perfect cell's highest level, moved by r²SCAN's step from its k-point to the true top, and the gap of 1.0 eV is DD-RSH-CAM's by our DFT code. DD-RSH-CAM's share of exact exchange falls from 100% at short range to 8% at long range, which is the inverse of the crystal's electronic permittivity, and is half way between at 0.4 Å.", "As the Fermi level rises through the gap, the defect's charge goes from +1 to 0. (+1/0) is shallow: no deeper state of its electron was found, and a hydrogen-like model with a calculated band mass of 0.058 free-electron masses binds it by under 0.01 eV. No negative state was found to be stable in the gap.", "Counting from the valence-band top, the study from r²SCAN+rVV10's energies, in HSE06's gap of 0.9 eV, has (+1/0) shallow, under 0.01 eV from the conduction-band bottom by a hydrogen-like model.", "At a charge of +1, it has 4 As at 2.39 Å, where Ga had 4 As at 2.45 Å.", "The remaining notes are on the crystal's structure and ground state.", "Only estimates put some other structures of this formula higher, so one may still be lower. They rest partly on a stored DFT result in our DFT code's r²SCAN, shifted by a fit to the scale of our DFT code's r²SCAN+rVV10, and partly on a structure that a learned potential relaxed, and DFT didn't.", "At its size, the gap in r²SCAN+rVV10 is typically 20 to 40% too narrow, by our tests, and can be under half the real one."]}, "run_times": {"this_property": ["Our DFT code, r²SCAN DFPT permittivity and Born charges with their ground state (8 atoms, 200 k-points, further k-points of its own for the field's response): 64 s on 16 vCPUs (AMD EPYC).", "Our DFT code, RPA@r²SCAN dielectric matrix at one q-point with its ground state (8 atoms, 4 k-points, 839 empty bands, 150 eV screening cutoff): 14 s on 16 vCPUs (AMD EPYC).", "Our DFT code, DD-RSH-CAM single point (8 atoms, 75 k-points): 49 s on 16 vCPUs (AMD EPYC).", "Our DFT code, r²SCAN single point, 2 runs (8 atoms): 7 s (75 k-points) and 13 s (200 k-points) on 4 vCPUs (AMD EPYC).", "Our DFT code, r²SCAN single point with band energies, 3 runs (8 atoms): from 10 s (5×5×5 k-mesh, bands at 4 k-points) to 21 s (147 k-points, bands at 70 k-points) on 4 vCPUs (AMD EPYC), summing to 42 s.", "Our DFT code, HSE06 single point (8 atoms, 75 k-points): 31 s on 16 vCPUs (AMD EPYC).", "Our DFT code, r²SCAN DFPT permittivity and Born charges with their ground state (8 atoms, 75 k-points): 9.6 min on 4 vCPUs (AMD EPYC).", "Our DFT code, r²SCAN DFPT Γ-point phonons with their ground state (8 atoms, 75 k-points): 8.4 min on 16 vCPUs (AMD EPYC).", "pydefect, finite-size charge corrections, 9 runs: 2 to 3 s each on 4 vCPUs (AMD EPYC), summing to 19 s.", "Its runs, timed or not, include those on the perfect crystal, and the semilocal search for the defect's structures."]}}